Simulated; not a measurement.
{"formula": "Y2MnS4", "space_group": "Fd-3m", "property": "band gap and magnetic moments under pressure", "method": {"name": "r²SCAN, from cells of slightly less and more volume with the shape and atoms relaxed, at 0 K", "program": "dft", "known_error": "In our tests of r²SCAN on nine mostly stiff crystals without moments, the gap's dE/d ln V was on average 1.0 eV from the measured one and its dE/dP 7 meV per GPa, though a soft crystal's error per GPa can be many times that, and those tests say nothing of a magnet's slopes."}, "notes": ["The remaining notes are on the crystal's structure and ground state.", "r²SCAN can choose the wrong magnetic order, or give one to a crystal that really has none."], "caution": "The crystal's structure or ground state is in some doubt; see the notes after the results.", "structure": {"origin_choice": 2, "cell": {"a": 11.09}, "sites": [["Y", "16c", 0, 0, 0], ["Mn", "8b", 0.375, 0.375, 0.375], ["S", "32e", 0.2466, 0.2466, 0.2466]], "relaxed_in": "r²SCAN", "starting_structure": "a calculated one from the Alexandria database"}, "values": {"gap_slope_with_pressure_meV_per_GPa": -47.2, "gap_slope_with_log_volume_eV": 3.17, "least_direct_gap_slope_with_log_volume_eV": 3.17, "log_moment_slope_with_log_volume": 0.06, "hydrostatic_bulk_modulus_GPa": 67.2}, "ground_state": {"method": "r²SCAN", "program": "dft", "energy_above_hull_meV_per_atom": 21, "band_gap_eV": 1.88, "magnetic_order": "antiferromagnetic"}, "notes_on_the_results": {"notes": ["With 2% less and more volume (steps of 0.02 in ln V), and the shape and atoms relaxed, in the same magnetic order, the pressure changes by +1.40 and −1.29 GPa, which is a bulk modulus of 67.2 GPa.", "The r²SCAN gap changes by −65 meV when squeezed and by +62 meV when stretched, so dE/d ln V is 3.17 eV and dE/dP is −47.2 meV per GPa.", "The gap stays direct, so the least direct gap has nearly the same slope.", "The integral of the spin density's size, which is 0.71 μB per atom, changes by −0.12% when squeezed and by +0.11% when stretched, so d ln m/d ln V is 0.06.", "The remaining notes are on the crystal's structure and ground state.", "Without a U, the gap in r²SCAN of a compound with moments on an open d shell can be several times too narrow."]}, "run_times": {"this_property": ["r²SCAN relaxation in a fixed cell, 8 runs (28 atoms, 64 k-points, spin-polarised): from 39 s (1 step) to 68 s (3 steps) on 16 vCPUs (AMD EPYC), summing to 6.5 min.", "r²SCAN single point with band energies, 3 runs (28 atoms, 64 k-points, spin-polarised): from 38 s to 52 s (both of those: bands at 42 k-points) on 16 vCPUs (AMD EPYC), summing to 2.2 min.", "Together these used 2.3 vCPU-hours."]}}